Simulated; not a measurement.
{"formula": "Pd4PtAu4", "space_group": "I4/mmm", "property": "electric field gradients and quadrupole couplings", "method": {"name": "r²SCAN", "program": "dft", "known_error": "In our tests on 74 crystals, 83 quadrupole couplings of various elements lay typically 10% from the measured ones, and within 25% four times in five, though small ones can be far off."}, "notes": ["Spin–orbit coupling is left out, which can move the gradients at and beside Pt and Au. In our tests it moved some heavy elements' by next to nothing, and Bi's in Bi₂Se₃ by over half."], "caution": "Some of these results are doubtful; see the notes after them.", "values": {"sites": null}, "structure": {"cell": {"a": 8.547, "c": 3.958}, "sites": [["Pd", "8h", 0.3352, 0.3352, 0], ["Pt", "2a", 0, 0, 0], ["Au", "8i", 0.3289, 0, 0]], "relaxed_in": "r²SCAN", "starting_structure": "a calculated one from the Alexandria database"}, "ground_state": {"method": "r²SCAN", "program": "dft", "energy_above_hull_meV_per_atom": 34, "magnetic_order": "none"}, "notes_on_the_results": {"notes": ["The gradients are for atoms at rest. Vzz is the tensor's principal value of largest size, in 10²¹ V/m², and η its asymmetry. C_Q is the size of eQVzz/h, for ¹⁹⁷Au, which has spin 3/2 and Q = +547 mb (Stone, IAEA, INDC(NDS)-0833, 2021). None is given as a value, since a gradient at Au didn't settle.", "The gradient at Au didn't settle, since its Vzz of about +0.83 changes by 0.26 on a coarser mesh of k-points.", "Vzz at other sites: Pd −3.36, Pt +6.73.", "At another element's site that isn't called unsure, a coarser mesh of k-points may change the gradient by up to a quarter, or by 0.04 × 10²¹ V/m² where it is small."]}, "run_times": {"this_property": ["r²SCAN single point with electric field gradients (9 atoms, 3,000 k-points, 800 eV cutoff): 42 s on 16 vCPUs (AMD EPYC).", "r²SCAN single point with electric field gradients (9 atoms, 1,296 k-points, 800 eV cutoff): 75 s on 4 vCPUs (AMD EPYC).", "Together these used 16 vCPU-minutes."]}}